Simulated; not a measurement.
{"reaction": "AlH2(hmds) → AlH + SiMe3(NHSiMe3)", "what": "Reductive elimination of H–hmds from (bis(trimethylsilyl)amido)dihydridoaluminium, in the gas", "ligands": {"hmds": "bis(trimethylsilyl)amido"}, "about": "Each species is calculated as one uncharged molecule in vacuum, in its lowest form found, whatever its form in a real solid, liquid or vapour. Molecules are chosen to fill series, and some have never been made.", "series": ["Reductive elimination of H–hmds from MH2(hmds), in the gas", "Reductive elimination of H–X from AlH2X, in the gas"], "method": {"program": "The DFT code, in Gaussian basis sets, with all electrons and scalar relativity (X2C).", "structures": "Shapes, conformers and spins were searched with the learned potential OrbMol-v2. The lowest few of each spin were then relaxed in PBE0-D3(BJ), which also gave the harmonic vibrations. That used x2c-TZVPPall on C and H, and the energies' basis on other atoms.", "energies": "Single points on those structures, each with a search for lower electronic states, in x2c-TZVPPall (quadruple zeta from K on) with added diffuse functions, and with no counterpoise correction. Open shells are unrestricted, and so is a singlet where that lowers it. Each species has the spin that is lowest in ωB97M-V, which is the main method. ωB97M(2) is a double hybrid.", "CCSD(T)": "On restricted Hartree–Fock orbitals, in x2c-TZVPPall, plus MP2's change on going to x2c-QZVPPall with added diffuse functions. Hf to Hg instead have cc-pwCVTZ-PP and cc-pwCVQZ-PP, with core potentials. The valence is correlated, with any shells just under it, and the rest is frozen. It isn't extrapolated to a complete basis.", "thermal_terms": "An ideal gas at 1 bar, of rigid rotors with PBE0-D3(BJ)'s unscaled harmonic vibrations. The entropy of modes under about 100 cm⁻¹ is damped by Grimme's formula. Only one conformer counts, so entropies and free energies of floppy molecules are rough. All the methods share these terms, and the spin–orbit shift.", "charges_and_bond_orders": "Intrinsic charges and spin populations come from the DFT code's own form of intrinsic atomic orbitals, and bond orders are Wiberg–Mayer indices in similar orbitals.", "spin_orbit_coupling": "Only degenerate radicals' first-order lowering is counted, from their PBE0 orbitals, or for a free atom from the DFT code's built-in PBE atom."}, "check_against_measurements": "This reaction counts as unchecked, as the check had too few cases like it. On 16 measured enthalpies of reductive elimination (of H2, CH4, SiH4 or a halogen, mostly from groups 13 and 14), ωB97M-V is off by a mean of 11 kJ/mol (3.7%), and passes the marks that were set beforehand.", "check_of_the_search": "Of 139 random reactions that were searched again, with 2.5 times the effort and other random starts, 0 of 263 species and 2 of 32 saddles came out over 4 kJ/mol lower. The largest fall in a barrier was 41 kJ/mol (13%). The reaction enthalpies moved by a mean of 0.1 kJ/mol (0.04%). That leaves out 1 whose repeat hadn't ended.", "products_less_reactants": {"enthalpy_at_298_K_kJ_per_mol": {"ωB97M-V": 209.4, "PBE0-D3(BJ)": 215.1, "r²SCAN-D4": 233.5, "ωB97M(2)": 210.6, "CCSD(T)": 211.6}, "agreement": "The 5 values agree on its sign. They span 24 kJ/mol, or 12% of ωB97M-V's.", "its_parts_kJ_per_mol": {"ωB97M-V electronic energy": 208.3, "spin–orbit shift": 0.0, "PBE0-D3(BJ) zero-point energy": -2.8, "heating to 298 K": 3.8}, "PBE0-D3(BJ)_entropy_at_298_K_J_per_mol_K": 153, "ωB97M-V_Gibbs_energy_at_1_bar_kJ_per_mol": {"298 K": 164, "500 K": 132, "700 K": 102}, "D3(BJ)_dispersion's_part_of_PBE0's_value_kJ_per_mol": 15.0}, "barrier": {"path": "One step, in the reactant's spin, in which a hydrogen moves from the centre to the ligand, which leaves. No other mechanism was searched, and one may be faster.", "search": "It's the lowest found in 32 tries with the learned potential OrbMol-v2, refined in PBE0-D3(BJ). Only the potential's own saddle, which lies close by, was followed downhill to both sides.", "check_against_measurements": "This reaction counts as unchecked, as the check had too few cases like it. A check on 9 measured activation energies (of β-hydride elimination from alkyls of B, Al and Ga, and of the decay of SiH4, Si2H6 and GeH4) missed its marks, as only 5 gave a saddle in PBE0. With ωB97M-V added for such saddles, 9 of the same cases give one, and ωB97M-V is off by a mean of 10 kJ/mol (6.3%), and most on Si2H6, whose saddle lies under its products. Its changes between like molecules are 83% off, and too few are clear for a verdict.", "from_the_separate_reactants_to_the_saddle_without_tunnelling": {"enthalpy_at_298_K_kJ_per_mol": {"ωB97M-V": 297.5, "PBE0-D3(BJ)": 277.9, "r²SCAN-D4": 274.8, "ωB97M(2)": 298.9, "CCSD(T)": 292.4}, "agreement": "The 5 values agree on its sign. They span 24 kJ/mol, or 8% of ωB97M-V's.", "its_parts_kJ_per_mol": {"ωB97M-V electronic energy": 305.6, "spin–orbit shift": 0.0, "PBE0-D3(BJ) zero-point energy": -8.1, "heating to 298 K": 0.0}, "PBE0-D3(BJ)_entropy_at_298_K_J_per_mol_K": 5, "ωB97M-V_Gibbs_energy_at_1_bar_kJ_per_mol": {"298 K": 296, "500 K": 295, "700 K": 295}, "D3(BJ)_dispersion's_part_of_PBE0's_value_kJ_per_mol": -0.9}, "saddle_in_PBE0-D3(BJ)": {"imaginary_wavenumber_cm⁻¹": 1516, "breaking": [{"bond": "Al–H", "length_Å": 1.668, "order": 0.64}, {"bond": "Al–N", "length_Å": 1.975, "order": 0.73}], "forming": [{"bond": "N–H", "length_Å": 1.457, "order": 0.32}], "moving_hydrogen's_intrinsic_charge_e": 0.1, "centre's_intrinsic_charge_e": 0.38, "atoms_Å": "Al 0.000 0.000 0.000; H -1.025 0.674 -1.053; H 1.000 0.050 1.334; C 0.891 3.382 3.156; Si 0.177 2.640 1.596; C -1.416 3.497 1.129; C 1.406 2.849 0.193; N -0.097 0.914 1.748; Si -0.846 0.131 3.124; C 0.381 -0.024 4.526; C -2.349 1.086 3.698; C -1.385 -1.584 2.593; H 0.195 3.312 3.995; H 1.819 2.882 3.442; H 1.113 4.441 3.000; H -1.878 3.001 0.272; H -2.133 3.495 1.951; H -1.225 4.537 0.850; H 1.592 3.912 0.021; H 1.029 2.448 -0.755; H 2.364 2.371 0.408; H 0.719 0.954 4.874; H -0.063 -0.548 5.376; H 1.260 -0.588 4.205; H -2.845 0.543 4.508; H -2.086 2.075 4.077; H -3.070 1.214 2.889; H -1.832 -2.113 3.439; H -2.140 -1.549 1.801; H -0.543 -2.181 2.235"}}, "rates": {"method": "Transition-state theory for this one path, with no tunnelling or recrossing. It's capped where the step or its reverse would outrun the collisions of hard spheres 5 Å across. It's the forward rate alone, in the high-pressure limit, so a small molecule at a reactor's pressure can be far slower, and a surface far faster. The rates aren't checked against measurements, and an error of 10 kJ/mol changes one 8-fold at 300 °C. The methods share their entropies, whose error can be tenfold too, and isn't in the spread.", "200 °C": {"log10_of_the_rate_per_s": {"ωB97M-V": -19.6, "PBE0-D3(BJ)": -17.4, "r²SCAN-D4": -17.1, "ωB97M(2)": -19.8, "CCSD(T)": -19.0}, "spread_across_methods_in_powers_of_ten": 2.7, "in_ωB97M-V": {"set_by": "the saddle", "ΔH_kJ_per_mol": 297, "log10_of_the_prefactor_of_exp(−ΔH/RT)_per_s": 13.2}}, "300 °C": {"log10_of_the_rate_per_s": {"ωB97M-V": -13.8, "PBE0-D3(BJ)": -12.0, "r²SCAN-D4": -11.7, "ωB97M(2)": -13.9, "CCSD(T)": -13.3}, "spread_across_methods_in_powers_of_ten": 2.2, "in_ωB97M-V": {"set_by": "the saddle", "ΔH_kJ_per_mol": 296, "log10_of_the_prefactor_of_exp(−ΔH/RT)_per_s": 13.2}}, "400 °C": {"log10_of_the_rate_per_s": {"ωB97M-V": -9.7, "PBE0-D3(BJ)": -8.2, "r²SCAN-D4": -8.0, "ωB97M(2)": -9.8, "CCSD(T)": -9.3}, "spread_across_methods_in_powers_of_ten": 1.9, "in_ωB97M-V": {"set_by": "the saddle", "ΔH_kJ_per_mol": 296, "log10_of_the_prefactor_of_exp(−ΔH/RT)_per_s": 13.2}}}, "species": [{"species": "AlH2(hmds)", "name": "(bis(trimethylsilyl)amido)dihydridoaluminium", "formula": "C6H20AlNSi2", "spin": "singlet", "starts_relaxed": {"by the learned potential": 32, "by DFT, until clearly higher": 1}, "in_PBE0-D3(BJ)": {"bonds_to_the_centre": [{"ligand": "H", "count": 2, "distances_Å": {"Al–H": 1.582}, "bond_order": 0.91, "relaxed_force_constant_N_per_m": 211, "ligand's_intrinsic_charge_e": -0.23}, {"ligand": "hmds", "count": 1, "distances_Å": {"Al–N": 1.791}, "bond_order": 0.88, "relaxed_force_constant_N_per_m": 340, "ligand's_intrinsic_charge_e": -0.39}], "angles_degrees": {"H–Al–H": [120], "H–Al–N": [120]}, "centre's_charge_e": {"intrinsic": 0.85, "Bader": 2.29}, "dipole_moment_D": 0.84, "highest_filled_level_eV": -7.11, "orbital_gap_eV": 6.15, "zero_point_energy_kJ_per_mol": 637.4, "entropy_at_298_K_J_per_mol_K": 555, "strongest_harmonic_infrared_bands_[cm⁻¹,km/mol]": [[802, 292], [860, 171], [943, 435], [955, 639], [1926, 353]], "atoms_Å": "Al 0.000 0.000 0.000; H -0.247 0.734 -1.379; H 0.243 -1.563 0.035; C -0.967 3.769 1.441; Si 0.508 2.617 1.480; C 1.539 2.928 -0.056; C 1.591 3.032 2.953; N 0.008 0.944 1.522; Si -0.484 0.160 3.003; C -1.545 1.298 4.048; C -1.532 -1.344 2.601; C 0.998 -0.406 3.997; H -1.598 3.549 0.577; H -1.580 3.672 2.338; H -0.645 4.811 1.365; H 2.394 2.249 -0.117; H 0.961 2.831 -0.976; H 1.937 3.946 -0.021; H 1.900 4.079 2.892; H 2.495 2.418 2.956; H 1.088 2.894 3.911; H -2.453 1.584 3.511; H -1.848 0.775 4.959; H -1.031 2.211 4.349; H -1.926 -1.765 3.530; H -2.391 -1.086 1.975; H -0.966 -2.128 2.096; H 0.681 -0.939 4.898; H 1.616 -1.086 3.406; H 1.623 0.433 4.306"}}, {"species": "AlH", "name": "aluminium monohydride", "formula": "HAl", "spin": "singlet", "spins_tried": ["singlet", "triplet"], "starts_relaxed": {"by the learned potential": 14, "by DFT, until clearly higher": 2}, "in_PBE0-D3(BJ)": {"bonds_to_the_centre": [{"ligand": "H", "count": 1, "distances_Å": {"Al–H": 1.665}, "bond_order": 0.94, "relaxed_force_constant_N_per_m": 153, "ligand's_intrinsic_charge_e": -0.26}], "centre's_charge_e": {"intrinsic": 0.26, "Bader": 0.78}, "dipole_moment_D": 0.12, "highest_filled_level_eV": -5.83, "orbital_gap_eV": 4.01, "zero_point_energy_kJ_per_mol": 9.8, "entropy_at_298_K_J_per_mol_K": 188, "strongest_harmonic_infrared_bands_[cm⁻¹,km/mol]": [[1635, 704]], "atoms_Å": "Al 0.000 0.000 0.000; H -1.273 0.524 0.938"}}, {"species": "SiMe3(NHSiMe3)", "name": "hexamethyldisilazane", "formula": "C6H19NSi2", "smiles": "C[Si](C)(C)N[Si](C)(C)C", "spin": "singlet"}], "run_times": ["search over shapes, conformers and spins, with the learned potential OrbMol-v2, 3 runs (2 to 30 atoms): 13 to 334 s each on 4 vCPUs (AMD EPYC, Intel Xeon).", "PBE0-D3(BJ) relaxations and vibrations, in the DFT code, 2 runs (28 to 30 atoms): 81 to 197 s each on 16 vCPUs (AMD EPYC, Intel Xeon).", "single points in four functionals, with PBE0's charges and bond orders, in the DFT code, 3 runs (28 to 30 atoms): 120 to 275 s each on 16 vCPUs (AMD EPYC, Intel Xeon).", "PBE0-D3(BJ) relaxations and vibrations, in the DFT code (2 atoms): 14 s on 4 vCPUs (AMD EPYC).", "single points in four functionals, with PBE0's charges and bond orders, in the DFT code (2 atoms): 17 s on 4 vCPUs (AMD EPYC).", "CCSD(T) in a triple-zeta basis, and MP2 in a quadruple-zeta one, in the DFT code, 2 runs (30 atoms): 34 to 41 s each on one H200.", "CCSD(T) in a triple-zeta basis, and MP2 in a quadruple-zeta one, in the DFT code (2 atoms): 6 s on 4 vCPUs (AMD EPYC).", "CCSD(T) in a triple-zeta basis, and MP2 in a quadruple-zeta one, in the DFT code (28 atoms): 26 s on one H100.", "search for the saddle point, with the learned potential OrbMol-v2 (30 atoms): 850 s on 4 vCPUs (AMD EPYC).", "PBE0-D3(BJ) saddle search and vibrations, in the DFT code (30 atoms): 204 s on 16 vCPUs (AMD EPYC)."]}